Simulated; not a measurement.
{"formula": "GaAl3P4", "space_group": "P-43m", "property": "a dopant's or impurity's charge states, levels and formation energy", "of": {"defect": "W on Ga's site"}, "series": ["Guests on Ga's site in GaAl3P4 (P-43m)", "W on Ga's site in different crystals"], "results": {"r²SCAN": {"method": {"name": "r²SCAN supercell at one k-point, searched from several starting structures in PBEsol, corrected for its size, and set against HSE06's band edges, with the energies of the states that are stable or nearly so from a larger supercell of 96 atoms", "program": "VASP 6.6.1 for the supercells and the alignment of the band edges, and our DFT code for the host's permittivities, gap in HSE06 and competing phases, with our own scripts for the search, the relaxations and the size correction", "known_error": "As it's run here, against 33 measured levels of 4d and 5d metals on a site (21 in Si or Ge), this method was 0.18 eV off on average, or 14% of the gap (35% at worst), and mostly too high, where guessing mid-gap is 26% off. Any that it didn't find in the gap (5) count as at its edge. That passed our mark. The tests of the method as it's run here weren't blind: the calculation, and our rules for which values count, were refined after results on those cases had been seen, though nothing was fitted to them. Formation energies were checked only for 8 interstitial 3d metals in Si, and were 0.43 eV (16%) from measured ones on average, and mostly too low.", "formation_energies": "They are VASP's, all lowered by 0.08 eV, which is our DFT code's difference from it on single points at a charge of +1, each with its own elements. That is because VASP's PAW files here are lighter."}, "values": {"host_band_gap_in_HSE06_eV": 2.31, "stable_charges": [2, 1, 0, -1], "transition_levels": [{"charges": "+2/+1", "above_valence_band_eV": 0.09, "below_conduction_band_eV": 2.21}, {"charges": "+1/0", "above_valence_band_eV": 1.61, "below_conduction_band_eV": 0.7}, {"charges": "0/-1", "above_valence_band_eV": 2.16, "below_conduction_band_eV": 0.14}], "formation_energy_with_fermi_level_at_valence_band_top_eV": {"+3": 1.95, "+2": 1.63, "+1": 1.72, "0": 3.33, "-1": 5.49, "-2": 8.21}, "formation_energy_with_fermi_level_in_mid_gap_eV": 2.87, "growth_for_these_energies": {"favours_the_defect": "most", "chemical_potentials_from_elements_at_0_K_eV": {"W": 0.0, "Ga": -0.21}, "in_equilibrium_with": ["solid WP (structure by analogy)", "solid GaP from the Materials Project"]}, "unpaired_electrons": {"+2": 1, "+1": 2, "0": null, "-1": null}, "capture_of_a_carrier": {"charge_before": 0, "captures": "hole", "zero_phonon_line_eV": 1.61, "relaxation_energy_eV": 0.09, "mean_phonon_energy_meV": null, "huang_rhys_factor": null, "classical_barrier_to_nonradiative_capture_eV": null, "emission_peak_if_radiative_eV": 1.52, "emission_width_at_300_K_eV": 0.16}}, "bader_charges": {"method": "Bader's partition of r²SCAN's density in our DFT code, on VASP's structures and spins, in units of e. They are usually much smaller than formal charges.", "by_the_cell's_charge": {"+2": {"guest": 1.26, "atom_that_it_replaces": 0.93, "nearest_neighbours": [{"element": "P", "count": 4, "mean_charge": -1.65, "in_the_perfect_crystal": -1.89}]}, "+1": {"guest": 1.17, "atom_that_it_replaces": 0.93, "nearest_neighbours": [{"element": "P", "count": 4, "mean_charge": -1.78, "in_the_perfect_crystal": -1.89}]}, "0": {"guest": 1.02, "atom_that_it_replaces": 0.93, "nearest_neighbours": [{"element": "P", "count": 4, "mean_charge": -1.87, "in_the_perfect_crystal": -1.89}]}, "−1": {"guest": 0.86, "atom_that_it_replaces": 0.93, "nearest_neighbours": [{"element": "P", "count": 4, "mean_charge": -1.95, "in_the_perfect_crystal": -1.89}]}}}, "second_code": {"method": "Our DFT code repeated the stable states in r²SCAN as single points on VASP's structures and spins, with its own PAW files and its own energies of the elements. It then searched each for a lower electronic state, with the spin free and the atoms held. The structures, the band edges, any change in a larger supercell and any hydrogen-like estimate are taken from the first calculation, so those aren't checked.", "levels_above_valence_band": {"(+2/+1)": {"VASP_eV": 0.09, "dft_eV": 0.09, "difference_as_percent_of_the_gap": 0.0}, "(+1/0)": {"VASP_eV": 1.61, "dft_eV": 1.62, "difference_as_percent_of_the_gap": 0.6}, "(0/−1)": {"VASP_eV": 2.16, "dft_eV": 2.17, "difference_as_percent_of_the_gap": 0.3}}, "formation_energy_from_the_elements_in_mid_gap": {"VASP_eV": 3.16, "dft_eV": 3.08, "difference_as_percent": -2.5}, "search_by_charge": {"+2": "It found no state more than 0.05 eV lower.", "+1": "It found no state more than 0.05 eV lower.", "0": "It found no state more than 0.05 eV lower.", "−1": "It found no state more than 0.05 eV lower."}}, "g0w0": {"method": "Our DFT code ran G₀W₀ from r²SCAN, without spin–orbit coupling, on the host's own cell, with a k-mesh of 3×3×3, and on the defect's closed shells, with the supercell's 48 sites and one k-point. A closed shell's quasiparticle gives the level with the atoms held, and our own code corrects that for the cell's size, taking its charge as a point. VASP's energy of the relaxation that follows is added where an electron leaves, and subtracted where one arrives. A level that takes several electrons at once is the mean of its steps. These levels weren't converged in the cell's size or checked against measurements, and a d or f level can depend strongly on the functional from which G₀W₀ starts.", "host's_gap_eV": 2.62, "levels": {"(0/−1)": {"r²SCAN's_level_as_percent_of_HSE06's_gap": 94, "G₀W₀'s_level_above_its_valence_band_eV": 2.4, "as_percent_of_its_gap": 92, "steps": [{"from_charge": -1, "to_charge": 0, "G₀W₀'s_level_with_the_atoms_held_eV": 2.36, "r²SCAN's_relaxation_energy_eV": 0.08, "change_in_a_larger_supercell_eV": -0.05}]}}}}, "HSE06": {"method": {"name": "HSE06 supercell at one k-point, with the atoms relaxed from where r²SCAN left them after a search in PBEsol, and also from where the other hybrid did, and corrected for its size, with r²SCAN's changes of energy in a larger supercell of 96 atoms", "program": "Our DFT code, after the semilocal runs in VASP 6.6.1, with our own scripts for the search, the relaxations and the size correction", "known_error": "As it's run here, against 33 measured levels of 4d and 5d metals on a site (21 in Si or Ge), this method was 0.12 eV off on average, or 10% of the gap (32% at worst), and mostly too high, where guessing mid-gap is 26% off. Any that it didn't find in the gap (6) count as at its edge. That passed our mark. The tests of the method as it's run here weren't blind: the calculation, and our rules for which values count, were refined after results on those cases had been seen, though nothing was fitted to them."}, "values": {"host_band_gap_eV": 2.31, "stable_charges": [1, 0, -1], "transition_levels": [{"charges": "+1/0", "above_valence_band_eV": 1.54, "below_conduction_band_eV": 0.76}, {"charges": "0/-1", "above_valence_band_eV": 2.07, "below_conduction_band_eV": 0.23}], "capture_of_a_carrier": {"charge_before": 0, "captures": "hole", "zero_phonon_line_eV": 1.54, "relaxation_energy_eV": 0.12, "mean_phonon_energy_meV": null, "huang_rhys_factor": null, "classical_barrier_to_nonradiative_capture_eV": null, "emission_peak_if_radiative_eV": 1.43, "emission_width_at_300_K_eV": 0.18}}}, "DD-RSH-CAM": {"method": {"name": "DD-RSH-CAM supercell at one k-point, with the atoms relaxed from where r²SCAN left them after a search in PBEsol, and corrected for its size, with r²SCAN's changes of energy in a larger supercell of 96 atoms", "program": "Our DFT code, after the semilocal runs in VASP 6.6.1, with our own scripts for the search, the relaxations and the size correction", "known_error": "As it's run here, against 31 measured levels of 4d and 5d metals on a site (21 in Si or Ge), this method was 0.17 eV off on average, or 13% of the gap (32% at worst), and mostly too high, where guessing mid-gap is 25% off. Any that it didn't find in the gap (6) count as at its edge. That passed our mark. It gave no value for 2 more. The tests of the method as it's run here weren't blind: the calculation, and our rules for which values count, were refined after results on those cases had been seen, though nothing was fitted to them."}, "values": {"host_band_gap_eV": 2.46, "stable_charges": [1, 0, -1], "transition_levels": [{"charges": "+1/0", "above_valence_band_eV": 1.59, "below_conduction_band_eV": 0.87}, {"charges": "0/-1", "above_valence_band_eV": 2.21, "below_conduction_band_eV": 0.25}], "capture_of_a_carrier": {"charge_before": 0, "captures": "hole", "zero_phonon_line_eV": 1.59, "relaxation_energy_eV": 0.19, "mean_phonon_energy_meV": 43, "huang_rhys_factor": 4.4, "classical_barrier_to_nonradiative_capture_eV": 2.65, "emission_peak_if_radiative_eV": 1.41, "emission_width_at_300_K_eV": 0.26}}}}, "agreement": "The functionals r²SCAN, HSE06 and DD-RSH-CAM agree that this defect can turn positive (a donor level) or negative (an acceptor level), but not on its charges: in r²SCAN it is stable at a charge of +2, +1, 0 and −1; in HSE06 and DD-RSH-CAM at +1, 0 and −1. A level counts here however deep it is, and needn't dope the crystal. Of the levels that can be compared, (+1/0) differs most: r²SCAN, HSE06 and DD-RSH-CAM put it 70%, 67% and 65% of the way up their gaps, and differ by 5% of the gap. These results aren't independent: the hybrids start from r²SCAN's structures and spins, or from each other's, and try no other charge, and r²SCAN takes HSE06's band edges. At a charge of 0 their spins differ, with a net moment of 1 μB in r²SCAN, 1 μB in HSE06 and 3 μB in DD-RSH-CAM. At a charge of −1 their spins differ, with a net moment of 0 μB in r²SCAN, 4 μB in HSE06 and 4 μB in DD-RSH-CAM.", "formation_energy_from_the_elements_in_mid_gap": {"about": "The guest comes from its element at 0 K, and any atom that it replaces returns to its own, so no compound limits their chemical potentials. The Fermi level is in the middle of HSE06's gap, and each method has its own lowest charge there. The elements have r²SCAN's structures and magnetic orders in each method, but for weak moments and moves worth under 0.05 eV, and any change that r²SCAN found in a larger supercell is added in each, unless the notes on HSE06 say otherwise. Unless it's noted otherwise, the r²SCAN and rev-vdW-DF2 values are VASP's, shifted by our DFT code's difference from it on single points in r²SCAN. The HSE06 value comes from the same code and supercells as its levels, with no dispersion forces. The rev-vdW-DF2 value comes from single points in VASP on r²SCAN's structures and spins, at each charge within 0.5 eV of the lowest in r²SCAN. HSE06's and rev-vdW-DF2's formation energies haven't been checked against measurements. HSE06's value rests on elemental W, and a hybrid is poorly suited to a metal with partly filled d bands.", "r²SCAN": {"program": "VASP, shifted towards our DFT code", "charge": 1, "energy_eV": 3.08}, "HSE06": {"program": "our DFT code", "charge": 1, "energy_eV": 3.27, "by_charge_with_fermi_level_at_valence_band_top_eV": {"+1": 2.12, "0": 3.67, "−1": 5.74}}, "rev-vdW-DF2": {"program": "VASP, shifted towards our DFT code", "charge": 1, "energy_eV": 3.29}, "agreement": {"on_the_sign": "they agree", "spread_eV": 0.21, "spread_as_percent_of_the_mean_size": 7}}, "explaining_quantities": {"about": "These are for the first supercell, and the charges that came out stable, except those whose energy is only an estimate. Each functional relaxes from the last one's structure, and stops once it's predicted to gain under 8 meV more (16 in r²SCAN, after its first step), so distances may be a few hundredths of an Å off its own minimum, or still the last one's. One k-point can split bonds that should be equal, by as much as 6% for a soft centre in a narrow gap, and so a splitting of that size doesn't show a real distortion. A guest's move off its site may be false too. Orbitals are Kohn–Sham ones at the supercell's one k-point, which misses the band edges, and count from that functional's own valence-band top with no correction for the cell's charge, so they aren't transition levels. The nearest atoms needn't all be bonded.", "host_band_edges_on_r²SCAN's_structure_with_the_mean_potentials_aligned": {"r²SCAN": {"valence_band_top_eV": 0.0, "conduction_band_bottom_eV": 1.94}, "HSE06": {"valence_band_top_eV": -0.29, "conduction_band_bottom_eV": 2.02}}, "host_static_permittivity_in_r²SCAN_principal_values": [10.0, 10.0, 10.0], "r²SCAN": {"moments_and_shares": "within VASP's atomic spheres", "nearest_atoms_of_the_replaced_atom_Å": {"P": [2.37, 2.37, 2.37, 2.37]}, "by_charge": {"+2": {"nearest_atoms_Å": {"P": [2.36, 2.36, 2.36, 2.36]}, "guest_off_its_site_Å": 0.01, "largest_move_of_a_host_atom_Å": 0.08, "the_cell's_moment_μB": 1, "moment_on_the_guest_μB": 0.83, "highest_filled_orbital": {"eV": -0.06, "percent_on_the_guest": 65}, "lowest_empty_orbital": {"eV": 0.3, "percent_on_the_guest": 71}}, "+1": {"nearest_atoms_Å": {"P": [2.39, 2.39, 2.39, 2.39]}, "guest_off_its_site_Å": 0.01, "largest_move_of_a_host_atom_Å": 0.05, "the_cell's_moment_μB": 2, "moment_on_the_guest_μB": 1.54, "highest_filled_orbital": {"eV": 0.11, "percent_on_the_guest": 67}, "lowest_empty_orbital": {"eV": 1.54, "percent_on_the_guest": 81}}, "0": {"is_settled": false, "nearest_atoms_Å": {"P": [2.38, 2.38, 2.38, 2.38]}, "guest_off_its_site_Å": 0.01, "largest_move_of_a_host_atom_Å": 0.03, "the_cell's_moment_μB": 1, "moment_on_the_guest_μB": 0.78, "highest_filled_orbital": {"eV": 1.42, "percent_on_the_guest": 82}, "lowest_empty_orbital": {"eV": 1.86, "percent_on_the_guest": 81}}, "-1": {"is_settled": false, "nearest_atoms_Å": {"P": [2.37, 2.37, 2.37, 2.38]}, "guest_off_its_site_Å": 0.0, "largest_move_of_a_host_atom_Å": 0.02, "the_cell's_moment_μB": 0, "highest_filled_orbital": {"eV": 1.72, "percent_on_the_guest": 82}, "lowest_empty_orbital": {"eV": 2.31, "percent_on_the_guest": 51}}}}, "HSE06": {"moments_and_shares": "Hirshfeld's and Voronoi's, in our DFT code", "nearest_atoms_of_the_replaced_atom_Å": {"P": [2.37, 2.37, 2.37, 2.37]}, "by_charge": {"+1": {"nearest_atoms_Å": {"P": [2.37, 2.37, 2.37, 2.37]}, "guest_off_its_site_Å": 0.01, "largest_move_of_a_host_atom_Å": 0.04, "the_cell's_moment_μB": 2, "moment_on_the_guest_μB": 1.45, "highest_filled_orbital": {"eV": 0.02, "percent_on_the_guest": 39}, "lowest_empty_orbital": {"eV": 1.98, "percent_on_the_guest": 33}}, "0": {"nearest_atoms_Å": {"P": [2.36, 2.36, 2.37, 2.37]}, "guest_off_its_site_Å": 0.0, "largest_move_of_a_host_atom_Å": 0.02, "the_cell's_moment_μB": 1, "moment_on_the_guest_μB": 0.73, "highest_filled_orbital": {"eV": 1.28, "percent_on_the_guest": 52}, "lowest_empty_orbital": {"eV": 2.41, "percent_on_the_guest": 28}}, "-1": {"nearest_atoms_Å": {"P": [2.43, 2.43, 2.43, 2.43]}, "guest_off_its_site_Å": 0.01, "largest_move_of_a_host_atom_Å": 0.09, "the_cell's_moment_μB": 4, "moment_on_the_guest_μB": 2.5, "highest_filled_orbital": {"eV": 1.64, "percent_on_the_guest": 37}, "lowest_empty_orbital": {"eV": 2.46, "percent_on_the_guest": 34}}}}, "DD-RSH-CAM": {"moments_and_shares": "Hirshfeld's and Voronoi's, in our DFT code", "nearest_atoms_of_the_replaced_atom_Å": {"P": [2.38, 2.38, 2.38, 2.38]}, "by_charge": {"+1": {"nearest_atoms_Å": {"P": [2.37, 2.37, 2.38, 2.38]}, "guest_off_its_site_Å": 0.01, "largest_move_of_a_host_atom_Å": 0.04, "the_cell's_moment_μB": 2, "moment_on_the_guest_μB": 1.51, "highest_filled_orbital": {"eV": -0.12, "percent_on_the_guest": 34}, "lowest_empty_orbital": {"eV": 2.17, "percent_on_the_guest": 33}}, "0": {"nearest_atoms_Å": {"P": [2.39, 2.39, 2.39, 2.39]}, "guest_off_its_site_Å": 0.07, "largest_move_of_a_host_atom_Å": 0.08, "the_cell's_moment_μB": 3, "moment_on_the_guest_μB": 2.02, "highest_filled_orbital": {"eV": 1.32, "percent_on_the_guest": 35}, "lowest_empty_orbital": {"eV": 2.44, "percent_on_the_guest": 31}}, "-1": {"nearest_atoms_Å": {"P": [2.43, 2.43, 2.43, 2.43]}, "guest_off_its_site_Å": 0.01, "largest_move_of_a_host_atom_Å": 0.08, "the_cell's_moment_μB": 4, "moment_on_the_guest_μB": 2.53, "highest_filled_orbital": {"eV": 1.63, "percent_on_the_guest": 36}, "lowest_empty_orbital": {"eV": 2.66, "percent_on_the_guest": 33}}}}}, "structure": {"host": {"relaxed_in": "r²SCAN", "relaxed_by": "our DFT code", "cell": {"a": 5.473}, "sites": [["Ga", "1a", 0, 0, 0], ["Al", "3c", 0, 0.5, 0.5], ["P", "4e", 0.2502, 0.2502, 0.2502]], "starting_structure": "an ordered model of a disordered alloy, made by putting other elements into a structure from the Materials Project or the Crystallography Open Database and relaxing it with the learned potential PET-OMat"}, "defect_in_r²SCAN": {"supercell_vectors_Å": [[-5.473, -5.473, 5.473], [-5.473, 5.473, 5.473], [-5.473, 0.0, -10.945]], "the_16_nearest_atoms_from_the_guest_by_charge_Å": {"+2": [["P", 1.36, 1.38, 1.34], ["P", 1.34, -1.39, -1.34], ["P", -1.35, 1.38, -1.35], ["P", -1.34, -1.4, 1.34], ["Al", -2.76, 0.04, 2.76], ["Al", 2.78, -0.05, 2.76], ["Al", 2.77, 0.04, -2.77], ["Al", -2.77, -0.05, -2.77], ["Al", -0.03, 2.77, 2.78], ["Al", 0.06, -2.77, 2.77], ["Al", -2.77, -2.78, -0.06], ["Al", -0.06, -2.77, -2.77], ["Al", 0.04, 2.76, -2.79], ["Al", 2.78, -2.77, 0.05], ["Al", -2.78, 2.77, 0.04], ["Al", 2.79, 2.77, -0.05]], "+1": [["P", 1.38, 1.37, 1.38], ["P", -1.38, 1.37, -1.38], ["P", 1.38, -1.38, -1.38], ["P", -1.38, -1.38, 1.38], ["Al", 0.04, -2.76, 2.75], ["Al", -2.76, 0.02, 2.76], ["Al", -2.75, -2.76, -0.03], ["Al", -0.02, 2.76, 2.76], ["Al", -0.03, -2.76, -2.76], ["Al", 2.76, -2.76, 0.03], ["Al", 0.02, 2.76, -2.76], ["Al", -2.76, 2.76, 0.02], ["Al", 2.76, 0.03, -2.76], ["Al", 2.77, 2.76, -0.03], ["Al", 2.77, -0.03, 2.76], ["Al", -2.76, -0.03, -2.76]], "0, not settled": [["P", 1.38, 1.38, 1.37], ["P", -1.38, 1.38, -1.36], ["P", 1.37, -1.39, -1.37], ["P", -1.37, -1.39, 1.37], ["Al", 2.74, 0.01, -2.74], ["Al", -2.74, 0.01, 2.74], ["Al", -2.74, -0.02, -2.74], ["Al", 2.75, -0.01, 2.74], ["Al", 0.0, 2.75, -2.75], ["Al", 0.0, 2.75, 2.75], ["Al", -0.01, -2.75, -2.75], ["Al", 0.01, -2.75, 2.75], ["Al", -2.75, -2.76, 0.0], ["Al", -2.76, 2.76, 0.01], ["Al", 2.76, 2.75, -0.01], ["Al", 2.75, -2.76, 0.01]], "-1, not settled": [["P", -1.37, 1.37, -1.36], ["P", 1.37, 1.36, 1.37], ["P", 1.38, -1.37, -1.37], ["P", -1.37, -1.37, 1.38], ["Al", -0.01, 2.74, -2.73], ["Al", 0.01, -2.74, -2.73], ["Al", -2.74, 0.01, -2.74], ["Al", 0.01, 2.74, 2.74], ["Al", -2.74, 2.74, 0.0], ["Al", -2.74, -2.74, 0.02], ["Al", 2.75, 0.0, -2.74], ["Al", 2.74, 2.74, 0.01], ["Al", -2.74, -0.01, 2.75], ["Al", -0.01, -2.74, 2.74], ["Al", 2.74, 0.01, 2.74], ["Al", 2.75, -2.74, -0.01]]}}}, "notes": {"on all the methods": ["Charges from +3 to −3 were calculated, in a supercell of 48 atoms whose images lie 9.5 Å apart. There, at one mean-value k-point, away from Γ, VASP relaxed 47 defect structures with PBEsol, and then, with r²SCAN, the best at each charge that the defect held. A relaxation stops, often at its first step in the second functional, once it is predicted to gain under 4 meV more in the first or 8 meV in the second (16 after its first step), and that gain is counted. One that runs out of steps may have up to 50 meV left. The size correction (after Kumagai and Oba) uses a static permittivity of 10.0. Of the structures in PBEsol, 20 began from random distortions, at charges of +3, +2, +1, 0 and −1. Where PBEsol left other forms near the best there, the lowest few were relaxed in r²SCAN too. That stage found no clearly lower state that is counted. Afterwards the best structure was relaxed again in r²SCAN with another net moment: 4 μB at −1 and 5 μB at −2. Such starting structures were picked by the spins that a hybrid or a second code had found in a first pass, by close d orbitals, or by the next charge's new spin. That gave a lower state, in the first supercell by 0.23 eV at −2 (from 1 to 5 μB). At the end the best structure was also tried with the net moment that a hybrid had found in a first pass: 3 μB at 0 and 4 μB at −1. Each was relaxed in r²SCAN in the first supercell and, if it was sound there, in the larger one, which decides. At 0 and −1 it gave no clearly lower state that is counted in r²SCAN.", "Only the nearest neighbours are listed, so longer bonds may be left out.", "Every value leaves out spin–orbit coupling, which in r²SCAN narrows the host's gap by 0.02 eV (1%). It is strong in the 5d shell of W, so any level or spin that involves that shell is less sure.", "The host was relaxed with its symmetry kept. On a coarser k-mesh that both codes took, VASP's gap with the supercell's PAW files differs from our DFT code's in HSE06 by +0.003 eV (+0.1%), and in DD-RSH-CAM by +0.009 eV (+0.4%).", "DD-RSH-CAM's share of exact exchange comes from the electronic permittivity in r²SCAN, and wasn't made self-consistent. Fitted to the screening in the random-phase approximation on r²SCAN's bands, its inverse range is 1.24 Å⁻¹.", "The search can still miss a lower structure. In 91 settled defects of a random sample, twelve further random starting structures at each charge that they held lowered the least energy at some Fermi level by over 0.1 eV in 11, in r²SCAN's first supercell. The median of those falls was 0.4 eV (17% of the gap), and the largest 1.9 eV. Counting unstable charges too, 27 of 424 states fell by over 0.1 eV. This record's values include no such further random structures.", "To scale any error here, 0.1 eV is 4.3% of this crystal's gap in HSE06. The tests and other runs of ours that the methods' notes cite mostly used earlier builds of the programs."], "on r²SCAN": ["At a charge of −1, HSE06's search found another spin lower, by up to 0.23 eV. That may not have been run or counted in r²SCAN, so its energy there may be too high, and a level wrong or missing.", "Aligned by the mean electrostatic potential, HSE06's valence-band top lies 0.29 eV below r²SCAN's, and its conduction-band bottom 0.08 eV above r²SCAN's, whose gap is 1.94 eV with the supercell's settings. Unless it is said below, a deep level stays put while those edges move, so its depth changes by that edge's shift.", "With r²SCAN, VASP also relaxed the states that are stable or nearly so in a larger supercell, of 96 atoms whose images lie 13.4 Å apart, and corrected them likewise. That changed their energies by −0.08 eV at +2, −0.05 eV at +1, −0.04 eV at 0 and −0.08 eV at −1. The results include those changes, while the structures and the relaxation that follows a capture are the first cell's. Any other charge takes the change of the nearest one that was repeated. Counting from the valence-band top, the first cell alone gave (+2/+1) at 0.07 eV; (+1/0) at 1.59 eV; (0/−1) at 2.21 eV.", "At a charge of +2, with one unpaired electron and 83% of the atoms' spin on one W, it has 4 P at 2.36 Å, where Ga had 4 P at 2.37 Å. At a charge of +1, with two unpaired electrons and 86% of the atoms' spin on one W, it has 4 P at 2.39 Å, where Ga had 4 P at 2.37 Å. At a charge of 0, with one unpaired electron and 87% of the atoms' spin on one W, it has 4 P at 2.38 Å, where Ga had 4 P at 2.37 Å. At a charge of −1, it has 4 P at 2.37 Å, where Ga had 4 P at 2.37 Å.", "These energies put the crystal 3 meV per atom above its competing phases of other formulas, which is within the functional's error, so it is taken as level with them, which narrows the chemical potentials' range or fixes them.", "At a charge of 0 the defect can capture a hole from the valence-band top, which frees 1.61 eV. The atoms then move, by 0.6 amu^½ Å in mass-weighted distance, and give 0.09 eV to phonons, so the emission peaks at 1.52 eV. Of that relaxation, 0.05 eV is the correction for the cell's size, mostly for the ions' polarisation beyond it. The motion and its forces are only those within the cell. They relax too little within the cell for the phonons' energy to be told from noise, but by a classical estimate the band is 0.16 eV wide at half its height at 300 K. As it came, that energy is 46 meV, for a Huang–Rhys factor of 1.9, which is only for information. The two states' parabolas cross 6.5 eV up, which is the classical barrier to capture without light. Any error in HSE06's gap passes into these energies. This isn't the light of a transition within W's own d or f shells, which wasn't calculated. With so little relaxation the barrier can't be told from noise either. In our tests of an earlier version of this method in GaN, emission peaks were 0.15 to 0.9 eV too low, or 4 to 26% of its gap.", "Where W has a partly filled d or f shell, its levels are less sure, since r²SCAN misplaces such a shell. The spin isn't settled, since in the first supercell, with three unpaired electrons the charge of 0 lies only about 0.04 eV higher than with one; and with four unpaired electrons the charge of −1 lies only about 0.03 eV higher than with none. That near the valence-band top, and at so high a charge, (+2/+1) may not lie in the gap at all, given the error of the correction for the cell's size.", "With the Fermi level at the valence-band top, the formation energy is 11.76 eV at a charge of −3. By these runs that charge is never stable, and in a larger cell the defect may not keep it.", "At a charge of +3, where it isn't stable, the last carriers may be the band's own, which only so small a cell holds near the defect. The size correction reaches 1.6 eV in the first supercell, so the energy at a charge of +3 is less sure. The level (+2/+1) lies inside r²SCAN's own valence band, and would leave the gap if it moved with that edge to HSE06's.", "The chemical potentials rest on energies at 0 K in r²SCAN, by our DFT code, of the elements, the host and any competing phases, each relaxed within its symmetry and searched for lower magnetic states in small cells. Those phases were picked from lists of known and predicted crystals by earlier calculations and learned potentials' estimates, so one may have been missed. Unmeasured cells that seem to be only the host with a little of the guest weren't counted.", "The formation energy depends only on the difference between the two chemical potentials, and other pairs may give the same."], "on HSE06": ["Our DFT code then relaxed the perfect cell and 13 of the defect's structures in HSE06, on the same lattice. The perfect cell's atoms hardly moved. The valence-band top and the gap of 2.31 eV are HSE06's by our DFT code for the crystal's own cell, whose atoms were relaxed likewise, but on a k-mesh and with its symmetry kept. That hardly changed the gap.", "At each structure's end our DFT code searched for a lower electronic state, with the net spin free. The atoms were held in that search, so it can miss a state that is lower only once they have moved. At a charge of −1 the state that counts is that search's, with four unpaired electrons, and lies 0.23 eV below the state with two unpaired electrons from which the search began, which is part of its gain on relaxing. At a charge of −3 it found a state 0.25 eV lower, with a net moment of 4.0 μB, which isn't counted, since a carrier is in a band or a wide orbital there, which gains too much by exchange with itself in so small a cell.", "At a charge of 0 the defect was also relaxed from the structure and spin that it has in DD-RSH-CAM, which gave no clearly lower state that it holds tightly.", "With r²SCAN, VASP also relaxed the states that are stable or nearly so in a larger supercell, of 96 atoms whose images lie 13.4 Å apart, and corrected them likewise. That changed their energies by −0.08 eV at +2, −0.05 eV at +1, −0.04 eV at 0 and −0.08 eV at −1. HSE06 wasn't run in that cell, and its energies at those charges are given the same changes. Any other charge takes the change of the nearest one that was repeated. But the hybrid's state takes −0.04 eV at −1 instead, which is r²SCAN's change for another of its structures or spins.", "As the Fermi level rises through the gap, the defect's charge goes from +1 to 0, then −1. (+1/0) lies 1.54 eV above the valence-band top and 0.76 eV below the conduction-band bottom. (0/−1) lies 2.07 eV above the valence-band top and 0.23 eV below the conduction-band bottom.", "Counting from the valence-band top, the study from r²SCAN's energies, in the same gap, has (+2/+1) at 0.09 eV; (+1/0) at 1.61 eV; (0/−1) at 2.16 eV.", "At a charge of +1, with two unpaired electrons and 72% of the atoms' spin on one W, it has 4 P at 2.37 Å, where Ga had 4 P at 2.37 Å. At a charge of 0, with one unpaired electron and 73% of the atoms' spin on one W, it has 4 P at 2.37 Å, where Ga had 4 P at 2.37 Å. At a charge of −1, with four unpaired electrons and 62% of the atoms' spin on one W, it has 4 P at 2.43 Å, where Ga had 4 P at 2.37 Å.", "The defect's own relaxation in HSE06 gained 0.01 eV at +3, 0.01 eV at +2, 0.01 eV at +1, 0.01 eV at 0, 0.23 eV at −1, 0.01 eV at −2 and 0.04 eV at −3.", "At a charge of 0 the defect can capture a hole from the valence-band top, which frees 1.54 eV. The atoms then move, by 0.7 amu^½ Å in mass-weighted distance, and give 0.12 eV to phonons, so the emission peaks at 1.43 eV. Of that relaxation, 0.05 eV is the correction for the cell's size, mostly for the ions' polarisation beyond it. The motion and its forces are only those within the cell. They relax too little within the cell for the phonons' energy to be told from noise, but by a classical estimate the band is 0.18 eV wide at half its height at 300 K. As it came, that energy is 44 meV, for a Huang–Rhys factor of 2.6, which is only for information. The two states' parabolas cross 4.3 eV up, which is the classical barrier to capture without light. Any error in HSE06's gap passes into these energies. This isn't the light of a transition within W's own d or f shells, which wasn't calculated. With so little relaxation the barrier can't be told from noise either. This hybrid's light, as it's calculated here, wasn't checked against measurement.", "Where W has a partly filled d or f shell, its levels are less sure, since its starting structures and spins come from semilocal functionals, and a hybrid too can misplace such a shell."], "on DD-RSH-CAM": ["Our DFT code then relaxed the perfect cell and twelve of the defect's structures in DD-RSH-CAM, on the same lattice. The perfect cell's atoms moved by up to 0.01 Å, which gained 0.01 eV, and the defect's structures were given the same moves beforehand. The valence-band top and the gap of 2.46 eV are DD-RSH-CAM's by our DFT code for the crystal's own cell, whose atoms were relaxed likewise, but on a k-mesh and with its symmetry kept. That widened the gap by 0.01 eV. DD-RSH-CAM's share of exact exchange falls from 100% at short range to 13% at long range, which is the inverse of the crystal's electronic permittivity, and is half way between at 0.4 Å.", "At each structure's end our DFT code searched for a lower electronic state, with the net spin free. The atoms were held in that search, so it can miss a state that is lower only once they have moved. At a charge of −1 the state that counts is that search's, with four unpaired electrons, and lies 0.27 eV below the state with two unpaired electrons from which the search began, which is part of its gain on relaxing.", "With r²SCAN, VASP also relaxed the states that are stable or nearly so in a larger supercell, of 96 atoms whose images lie 13.4 Å apart, and corrected them likewise. That changed their energies by −0.08 eV at +2, −0.05 eV at +1, −0.04 eV at 0 and −0.08 eV at −1. DD-RSH-CAM wasn't run in that cell, and its energies at those charges are given the same changes. Any other charge takes the change of the nearest one that was repeated. But the hybrid's state takes −0.06 eV at 0 and −0.04 eV at −1 instead, which is r²SCAN's change for another of its structures or spins.", "As the Fermi level rises through the gap, the defect's charge goes from +1 to 0, then −1. (+1/0) lies 1.59 eV above the valence-band top and 0.87 eV below the conduction-band bottom. (0/−1) lies 2.21 eV above the valence-band top and 0.25 eV below the conduction-band bottom.", "Counting from the valence-band top, the study from r²SCAN's energies, in HSE06's gap of 2.3 eV, has (+2/+1) at 0.09 eV; (+1/0) at 1.61 eV; (0/−1) at 2.16 eV. That puts (+2/+1) 2.21 eV, (+1/0) 0.69 eV and (0/−1) 0.14 eV below HSE06's conduction-band bottom.", "At a charge of +1, with two unpaired electrons and 76% of the atoms' spin on one W, it has 4 P at 2.38 Å, where Ga had 4 P at 2.38 Å. At a charge of 0, with three unpaired electrons and 67% of the atoms' spin on one W, it has 4 P at 2.39 Å, where Ga had 4 P at 2.38 Å. At a charge of −1, with four unpaired electrons and 63% of the atoms' spin on one W, it has 4 P at 2.43 Å, where Ga had 4 P at 2.38 Å.", "In DD-RSH-CAM some of the charge is in a band at a charge of −3, so that state is left out.", "The defect's own relaxation in DD-RSH-CAM gained 0.03 eV at +3, 0.02 eV at +2, 0.02 eV at +1, 0.01 eV at 0, 0.29 eV at −1 and 0.01 eV at −2.", "At a charge of 0 the defect can capture a hole from the valence-band top, which frees 1.59 eV. The atoms then move, by 1.5 amu^½ Å in mass-weighted distance, and give 0.19 eV to phonons, so the emission peaks at 1.41 eV. Of that relaxation, 0.05 eV is the correction for the cell's size, mostly for the ions' polarisation beyond it. The motion and its forces are only those within the cell. By the forces that set off that motion, the phonons' mean energy is 43 meV, and so the Huang–Rhys factor is 4.4. That makes the band 0.21 eV wide at half its height in the cold, and 0.26 eV at 300 K. The two states' parabolas cross 2.6 eV up, which is the classical barrier to capture without light. Any error in DD-RSH-CAM's gap passes into these energies. Stiff modes rule the phonons' mean energy, so the Huang–Rhys factor is a lower bound. This isn't the light of a transition within W's own d or f shells, which wasn't calculated. This hybrid's light, as it's calculated here, wasn't checked against measurement.", "Where W has a partly filled d or f shell, its levels are less sure, since its starting structures and spins come from semilocal functionals, and a hybrid too can misplace such a shell."]}, "run_times": ["HSE06 single point, with a search for lower states, in our DFT code, 2 runs (48 atoms): 214 to 388 s each on 8 vCPUs (Intel Xeon).", "HSE06 relaxation, with a search for lower states, in our DFT code, 14 runs (48 atoms): 49 to 560 s each on 8 vCPUs (AMD EPYC, Intel Xeon).", "HSE06 band edges of the host in our DFT code, 2 runs (8 atoms): 7 to 10 s each on 16 vCPUs (AMD EPYC, Intel Xeon).", "HSE06 relaxation of the host's own cell in our DFT code (8 atoms): 13 s on 8 vCPUs (AMD EPYC).", "DD-RSH-CAM single point, with a search for lower states, in our DFT code, 2 runs (48 atoms): 113 to 384 s each on 8 vCPUs (AMD EPYC, Intel Xeon).", "DD-RSH-CAM relaxation, with a search for lower states, in our DFT code, 13 runs (48 atoms): 48 to 1,822 s each on 8 vCPUs (AMD EPYC, Intel Xeon).", "DD-RSH-CAM band edges of the host in our DFT code, 2 runs (8 atoms): 14 to 15 s each on 16 vCPUs (Intel Xeon).", "DD-RSH-CAM relaxation of the host's own cell in our DFT code (8 atoms): 17 s on 8 vCPUs (AMD EPYC).", "HSE06 single point of a reference in our DFT code, 2 runs (1 to 4 atoms): 14 to 31 s each on 8 vCPUs (AMD EPYC).", "r²SCAN single point, with a search for lower states, in our DFT code, 5 runs (48 atoms): 26 to 166 s each on 8 vCPUs (AMD EPYC, Intel Xeon).", "r²SCAN single point of a reference in our DFT code, 2 runs (1 to 4 atoms): 6 to 7 s each on 8 vCPUs (AMD EPYC).", "G₀W₀ of the host in our DFT code (8 atoms): 7 s on 16 vCPUs (AMD EPYC).", "G₀W₀ of a doped supercell in our DFT code (48 atoms): 30 s on 16 vCPUs (AMD EPYC)."]}